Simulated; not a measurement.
{"formula": "C24H20AlCl4P", "space_group": "I-4", "property": "relaxed structure and formation energy", "method": {"name": "r²SCAN+rVV10", "program": "dft", "known_error": "On molecular and organic crystals with hydrogen in our tests, none with a Hubbard U, it put 14 formation energies 0.1 eV per atom below their measured enthalpies, and made volumes 5% too small, on average. Its competing phases and elements may have used any of our builds. Put on one zero, their energies agreed within 0.13 meV per atom in nine of ten, but about one magnetic run in fifty ended in another state."}, "notes": ["A learned potential took the relaxation's first steps, and DFT finished it. No distortion of lower symmetry was looked for, except any that an order of spins or orbitals brings, so the crystal may be unstable against one.", "The hull is built from a list of measured and predicted phases of these elements, in the same method. Most of those were relaxed by a learned potential and then loosely by DFT, which in a few left the potential's cell as it was.", "The formation energy leaves out zero-point energy, which matters with so much hydrogen.", "The cohesive energy is relative to free atoms, and not to free molecules.", "An organic compound can lie far above the hull and still keep, since its bonds change only over high barriers.", "The groups are judged by their atoms' distances, and leave out bonds to metals.", "A label such as C1 counts that element's sites, in the structure's order.", "Our list of phases has no other structure of this formula, so none was compared.", "In a crystal of molecules, the gap in r²SCAN+rVV10 was typically 35 to 45% narrower than by G₀W₀ in our tests."], "values": {"formation_energy_eV_per_atom": -0.184, "energy_above_hull_meV_per_atom": 134, "cohesive_energy_eV_per_atom": 5.07, "band_gap_eV": 4.13, "gap_is_direct": false, "least_direct_gap_eV": 4.24, "density_g_per_cm3": 1.49, "volume_Å3_per_atom": 11.31, "magnetic_order": "none", "covalent_groups_of_non_metals_per_formula_unit": {"C24H20P": 1}, "dimensions_of_bonding": 0, "is_polar": false, "nearest_neighbours_Å": {"C–H": 1.08, "C–C": 1.39, "C–P": 1.79, "Al–Cl": 2.15}, "neighbours": {"Al": "4 Cl at 2.15 Å [AlCl₄ tetrahedron]", "C1, C2, C4, C5 and C6": "1 H at 1.08 to 1.09 Å and 2 C at 1.39 to 1.40 Å (C–C–C 119 to 120°)", "C3": "2 C at 1.39 and 1.40 Å (120° apart) and 1 P at 1.79 Å", "P": "4 C at 1.79 Å", "H1, H2, H3, H4 and H5": "1 C at 1.08 to 1.09 Å", "Cl": "1 Al at 2.15 Å"}, "lowest_mixture_of_other_formulas": [{"formula": "C", "share_of_atoms": 0.38}, {"formula": "AlC2PH8Cl4", "space_group": "P2_1/c", "share_of_atoms": 0.32, "formation_energy_eV_per_atom": -0.752, "structure_is_from": "the Materials Project"}, {"formula": "CH4", "space_group": "I-43m", "share_of_atoms": 0.3, "formation_energy_eV_per_atom": -0.258, "structure_is_from": "the Materials Project"}], "energy_above_that_mixture_meV_per_atom": 134}, "structure": {"cell": {"a": 12.92, "c": 6.774}, "sites": [["Al", "2a", 0, 0, 0], ["C", "8g", 0.0057, 0.273, 0.659], ["C", "8g", 0.0253, 0.6465, 0.5376], ["C", "8g", 0.0457, 0.3977, 0.4057], ["C", "8g", 0.1077, 0.238, 0.6527], ["C", "8g", 0.1364, 0.6481, 0.0985], ["C", "8g", 0.1788, 0.2839, 0.5265], ["P", "2c", 0, 0.5, 0.25], ["H", "8g", 0.0493, 0.7631, 0.7578], ["H", "8g", 0.1042, 0.6179, 0.5452], ["H", "8g", 0.1, 0.7039, 0.1956], ["H", "8g", 0.1307, 0.174, 0.7464], ["H", "8g", 0.2416, 0.7587, 0.9749], ["Cl", "8g", 0.0406, 0.1323, 0.1753]], "relaxed_in": "r²SCAN+rVV10", "before_relaxation": {"source": "a measured one from the Crystallography Open Database", "space_group": "I-4", "cell": {"a": 12.945, "c": 7.075}, "sites": [["Al", "2a", 0, 0, 0], ["C", "8g", 0.0042, 0.2758, 0.6454], ["C", "8g", 0.0263, 0.6448, 0.5275], ["C", "8g", 0.0442, 0.3979, 0.4011], ["C", "8g", 0.1044, 0.24, 0.6405], ["C", "8g", 0.1367, 0.6457, 0.1016], ["C", "8g", 0.1755, 0.2841, 0.5199], ["P", "2c", 0, 0.5, 0.25], ["H", "8g", 0.0441, 0.7542, 0.7302], ["H", "8g", 0.0951, 0.6194, 0.5327], ["H", "8g", 0.1065, 0.6944, 0.1855], ["H", "8g", 0.1246, 0.1847, 0.7206], ["H", "8g", 0.2396, 0.7449, 0.9804], ["Cl", "8g", 0.0405, 0.131, 0.1666]]}}, "measured": ["Measured at 150 K: a = 12.945 Å and c = 7.075 Å (Acta Crystallographica C, 1998; COD 2007563). The relaxed volume is 4.6% smaller. In the measured cell, the relaxed fractional coordinates put every atom but H within 0.11 Å of its measured place, and every H within 0.25 Å. A measured place of H is often rough, above all where it was found with X-rays, which hardly see H and put it too near the atom that it is bonded to."], "notes_on_the_results": {"notes": ["The strongest bonds, judged by their lengths, form separate C₂₄H₂₀P and AlCl₄ groups, and the shortest contact between those is H–H at 2.37 Å. That joins two of one kind of part, and not parts of different kinds. Between atoms other than H it is C–Cl at 3.56 Å.", "The formation energy is relative to fcc Al, graphite, black P (measured enthalpies usually start from red P or else from white P, which lies higher), H₂ molecules and Cl₂ molecules.", "No moments survive from a start with parallel spins.", "The band gap is indirect, from a point near k = (0.33, 0.33, 0) to a point near k = (0, 0, 0.5). The least direct gap lies at the zone-boundary point k = (0.5, 0, 0.5). Here k is in the reciprocal axes of the conventional cell."]}, "run_times": {"relaxation_and_ground_state": ["The learned potential PET-MAD, first guess at the structure, which DFT may not use (50 atoms): 28 s on 4 vCPUs (AMD EPYC).", "r²SCAN+rVV10 single point (50 atoms, 24 k-points, spin-polarised): 16 s on 16 vCPUs (AMD EPYC).", "r²SCAN+rVV10 relaxation, 2 runs (50 atoms): 16 s (81 k-points, 2 steps) and 25 s (24 k-points, 10 steps) on 16 vCPUs (AMD EPYC).", "r²SCAN+rVV10 single point with band energies, 2 runs (50 atoms, 24 k-points): 23 s (bands at 28 k-points) and 31 s (bands at 54 k-points) on 16 vCPUs (AMD EPYC).", "Together these used 31 vCPU-minutes."]}}